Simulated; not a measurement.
{"formula": "CrMnRhSi", "space_group": "F-43m", "property": "optical response and colour of a metal", "method": {"name": "r²SCAN", "program": "dft", "known_error": "In our tests on 21 metals, its reflectance near 633 nm missed the measured one by 4 percentage points in the median, but by 19 to 28 in copper, TiN and AuAl₂, and in an earlier test by 38 in VN."}, "notes": ["The spectrum is that of independent particles, without local fields or spin–orbit coupling. The free electrons' damping isn't calculated, but taken as 0.1 eV. The transitions between bands are smeared by 0.1 eV, and their lifetimes, which would smooth peaks and dips, are left out.", "A reflectance is a flat surface's at normal incidence, and the colour is that of its mirror reflection in daylight. They and ε are means over polarisations. The film is free-standing and has that mean ε, and the sunlight is AM1.5G. The sphere is far smaller than the wavelength, and a value for a range is a mean over photon energy. The dip is the lowest clear local minimum from 390 to 750 nm, and its place is only rough.", "These are the figures of the magnetic order that is given, and can change much with that order. The plasma energy and colour can be far off if the moments are false.", "The lowest plasmon is taken as the first energy at which ε₁ rises through zero with an ε₂ under 2, or under 5 if that zero is sharp. The strongest peak of energy loss can lie far higher. Over 8 eV ε₁ often grazes zero, so the plasmon can be many eV wide, and another zero could have counted. Its energy hasn't been tested against measurement.", "The remaining notes are on the crystal's structure and ground state.", "r²SCAN puts the magnetic metals Cr, Fe and Co too low in energy beside many of their compounds, so one that has been made can seem unstable, most of all where that element is among its competing phases.", "r²SCAN can give a metal moments that are too large, or that the real one lacks, and can choose the wrong order."], "structure": {"cell": {"a": 5.887}, "sites": [["Cr", "4a", 0, 0, 0], ["Mn", "4c", 0.25, 0.25, 0.25], ["Rh", "4b", 0.5, 0.5, 0.5], ["Si", "4d", 0.75, 0.75, 0.75]], "relaxed_in": "r²SCAN", "starting_structure": "a calculated one from the Open Quantum Materials Database"}, "values": {"unscreened_plasma_energy_of_free_electrons_eV": 1.34, "lowest_plasmon_eV": 19.53, "interband_onset_eV": null, "reflectance_percent": {"450 nm": 46, "550 nm": 47, "633 nm": 46, "650 nm": 46}, "permittivity_at_633_nm": {"ε1": 13, "ε2": 17}, "dip_in_reflectance": {"wavelength_nm": 620, "reflectance_percent": 46}, "interband_ε2": {"0.5 eV": 16, "0.75 eV": 21, "1 eV": 19, "1.25 eV": 19, "1.5 eV": 22, "2 eV": 16, "3 eV": 18, "5 eV": 10}, "colour_CIELAB": {"L*": 74, "a*": -2, "b*": -1, "C*": 2}, "sunlight_absorbed_by_an_opaque_piece_percent": 51, "daylight_through_a_10_nm_film_percent": 23, "absorption_of_a_small_sphere_in_water_um2_per_um3": {"400 to 700 nm": 8.3, "700 to 1350 nm": 3.1}, "mean_interband_ε2_from_800_to_2500_nm": 19}, "ground_state": {"method": "r²SCAN", "program": "dft", "energy_above_hull_meV_per_atom": 62, "magnetic_order": "ferrimagnetic"}, "notes_on_the_results": {"notes": ["The mean ε₁ first rises through zero at 0.18 eV, but with an ε₂ of 35 that is too damped to count as a plasmon. The lowest zero that is sharp, or has little loss, is the plasmon at 19.53 eV.", "Up to 8 eV, the mean ε₂ of the transitions between bands has local peaks of 24 at 1.6 eV, 22 at 2.5 eV, 24 at 3.4 eV and 8.8 at 6.5 eV. It is already over 1 at 0.3 eV, the lowest energy that is looked at, so no onset is given. A clear window, in which it stays under 1 just above the plasmon, is looked for only where the plasmon lies under 5 eV.", "The absorption of a small sphere of it in water has no strong, clear peak between 0.5 and 5 eV, but rises to 50 μm² per μm³ by 5 eV. The sphere's plasmon needs ε₁ near −3.5 and a small ε₂."]}, "run_times": {"this_property": ["r²SCAN single point with independent-particle optics (4 atoms, 16×16×16 k-mesh, 59 bands, k·p interpolation between the k-points, spin-polarised): 1.7 min on 4 vCPUs (AMD EPYC)."]}}